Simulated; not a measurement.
{"title": "Diffusion of Sc through TiC, by Ti vacancies", "series": ["Guests in TiC, on the Ti site", "Sc in conducting carbides, on a metal's site"], "method": "Plane-wave PAW DFT in our DFT code, in a neutral periodic cell of the ideal crystal, of fixed size, at 0 K, with no zero-point energy or spin–orbit coupling. The learned potentials PET-MAD-S 1.6 and PET-OMat-S 1.0 proposed starting structures, and give none of the values. r²SCAN relaxed them with quicker settings: a 2×2×2 k-mesh, a smearing of 0.2 eV, coarser grids, larger cores for a host's late metals, and plane waves that fade out around 390 eV. r²SCAN's energies are single points at those structures, on a 6×6×6 mesh (interpolated from a coarser one) with that cutoff at 390 eV and a search for lower electronic and magnetic states, and are extrapolated from a smearing of 0.1 eV to none. PBEsol, RPBE and optB86b-vdW gave single points on the coarse mesh, with spin only where r²SCAN has moments and with those structures stretched to each one's own lattice, and take r²SCAN's correction for the mesh.", "search": "As the barrier was high, each potential led a search of its own. In the one that is kept, the potential found 170 forms and tried 540 paths between them. Over both, r²SCAN made 122 relaxations, screened the saddles that could matter by single points, and made 80 climbing-image elastic bands, from bent starts. No saddle's vibrations were calculated. The search allows one vacancy, within 5.6 Å of the guest, and at most one host atom on a wrong site, so it leaves out clusters of vacancies. This is diffusion through the perfect lattice, while in a real film grain boundaries are often much faster.", "definitions": "The migration barrier is the highest saddle of the lowest path found on which the guest can travel without end, over the defect's lowest form. The pair has to travel as a whole, so the vacancy must also get round the guest, or leave it and come back. A binding energy is positive where the two attract. The activation energies are the highest saddle over the lone guest on its site, with and without the cost of making the vacancy, and hold at low temperature while few guests are paired. But where a vacancy costs less than the binding energy, most guests on these sites are paired in equilibrium, so the one with equilibrium vacancies counts from the pair, and equals the migration barrier. Clusters aren't allowed for. A guest that prefers another sort of site has to pay that difference too. A removed host atom goes to a reservoir at either of two limits. Each is where the host meets that pure element (hexagonal close-packed Ti; diamond) or, if that comes first, where the other element's vacancies cost nothing. Each method has its own limits, which are named as in r²SCAN. These are outer bounds, which ignore antisites, the host's other compounds and any that the guest would form. A relaxation volume is by how much the defect would swell a free crystal, and directions are on the conventional cell's three axes.", "known_errors": "Against measurements, the main method's activation energies with equilibrium vacancies, taken at a pure element's chemical potential or midway between the two and not at these records' narrower limits, were 51% off on average (2.25 eV, and at worst 101% too high, for Mo in MoSi₂) for 10 cases in TiC, ZrC, NbC, NiAl, MoSi₂, TiSi₂, CoSi₂ and TiN, and 9 were too high. That misses our mark for the values. The other functionals erred alike. The cell's size and the search's limits explain a part. The rest, which wasn't tested, is probably that real samples are off stoichiometry, and diffuse by clusters of defects or along boundaries. So diffusion in a real film may be many decades faster. The barrier wasn't checked apart from the other terms. In tests, a final mesh 1.6 times as dense moved 9 barriers by 0.01 eV on average (0.4% of their size, and 0.03 eV at most), and 21 vacancies' formation energies by 0.03 eV on average (1.4% of their size, and 0.13 eV at most). Cells of twice the size moved 14 barriers by 0.09 eV on average (3.0% of their size, and 0.39 eV at most), and 12 vacancies' formation energies by 0.07 eV on average (2.3% of their size, and 0.29 eV at most). VASP in our DFT code's place moved 7 barriers by 0.01 eV on average (0.3% of their size, and 0.02 eV at most), and 4 vacancies' formation energies by 0.01 eV on average (0.3% of their size, and 0.02 eV at most). The search can miss a lower path or form. Of 53 routes that a test searched again, twice as hard and with other potentials, 4 ended with a saddle or a resting form over 0.1 eV lower, and 2 with one that much higher, by up to 23% of the barrier. Binding energies are less sure in proportion. The denser mesh moved 7 of them by 0.03 eV on average (9% of their size, and 0.06 eV at most), and the larger cells moved 10 by 0.04 eV (10%, and 0.14 eV at most).", "doubts": ["Some of these results are doubtful; see the notes after them."], "host": {"name": "TiC", "structure": "rock salt", "space_group": "Fm-3m (225)", "r²SCAN lattice constants, Å": [4.328, 4.328, 4.328], "r²SCAN bulk modulus, GPa": 263, "supercell": "128 sites, at least 12.24 Å from their images", "formation energy, eV per atom": {"r²SCAN": -1.04, "PBEsol": -0.93, "RPBE": -0.88, "optB86b-vdW": -0.97}, "r²SCAN mean Bader charges, e": {"Ti": 1.79, "C": -1.79}, "r²SCAN chemical potentials, in eV from the pure elements'": {"Ti-rich (where C vacancies cost nothing)": {"Ti": -1.29, "C": -0.8}, "C-rich": {"Ti": -2.09, "C": 0.0}}}, "values": {"migration barrier, eV": {"r²SCAN": 6.13, "PBEsol": 6.55, "RPBE": 6.0, "optB86b-vdW": 6.01}, "vacancy's formation energy, eV": {"against pure Ti": {"r²SCAN": 6.41, "PBEsol": 5.8, "RPBE": 5.31, "optB86b-vdW": 6.28}, "Ti-rich (where C vacancies cost nothing)": {"r²SCAN": 5.12, "PBEsol": 4.61, "RPBE": 4.05, "optB86b-vdW": 5.2}, "C-rich": {"r²SCAN": 4.32, "PBEsol": 3.94, "RPBE": 3.55, "optB86b-vdW": 4.34}}, "activation energy with equilibrium vacancies, eV": {"Ti-rich (where C vacancies cost nothing)": {"r²SCAN": 10.8, "PBEsol": 10.74, "RPBE": 9.65, "optB86b-vdW": 10.8}, "C-rich": {"r²SCAN": 10.0, "PBEsol": 10.07, "RPBE": 9.15, "optB86b-vdW": 9.94}}, "the lone vacancy": "It rebuilds itself, which gains 3.09 eV in r²SCAN with the quicker settings. Empty or shared sites: Ti, C, C. An atom of C lies off the sites, 1.49 Å from an atom of C. An atom of C lies off the sites, 1.49 Å from an atom of C.", "binding energy of the lowest pair, eV": {"r²SCAN": 0.45, "PBEsol": 0.43, "RPBE": 0.39, "optB86b-vdW": 0.41}, "activation energy at a fixed concentration of vacancies, eV": {"r²SCAN": 5.67, "PBEsol": 6.13, "RPBE": 5.6, "optB86b-vdW": 5.6}, "the path's highest hop that moves the guest": {"in which": "the guest moves 1.11 Å", "its top over the lowest pair, eV": {"r²SCAN": 3.86, "PBEsol": 3.99, "RPBE": 3.63, "optB86b-vdW": 3.79}}, "directions": "That barrier is for travel in all three dimensions.", "agreement": "r²SCAN, PBEsol, RPBE and optB86b-vdW put the migration barrier from 6.00 to 6.55 eV, a spread of 9% of r²SCAN's value."}, "rates": {"about": "Each is log₁₀ of a rate in s⁻¹, as ν exp(−E/kT) with that functional's energy. ν is 6.7 THz, the frequency in a sine-shaped well of the limiting hop's r²SCAN height, length and mass. That leaves out the entropy and the number of equivalent hops, which can add two or more decades, and an error of 0.1 eV is 0.75 decades at 400 °C.", "one pair's passages over the highest saddle": {"100 °C": {"r²SCAN": -69.9, "PBEsol": -75.7, "RPBE": -68.2, "optB86b-vdW": -68.3}, "400 °C": {"r²SCAN": -33.0, "PBEsol": -36.2, "RPBE": -32.1, "optB86b-vdW": -32.1}, "800 °C": {"r²SCAN": -15.9, "PBEsol": -18.0, "RPBE": -15.3, "optB86b-vdW": -15.4}}}, "the lowest form, in r²SCAN": {"form": "The guest is on a site of Ti, 0.03 Å from its centre. Empty or shared sites: C (2.1 Å from the guest), Ti (3.0 Å from the guest), C (4.8 Å from the guest). An atom of C (2.8 Å from the guest) lies off the sites, 1.48 Å from an atom of C. An atom of C (3.5 Å from the guest) lies off the sites, 1.49 Å from an atom of C.", "guest's nearest atoms' distances, Å": {"C": [2.21, 2.22, 2.22, 2.23, 2.24, 2.77]}, "guest's Bader charge, e": 1.65, "guest's Bader volume, Å³": 9.3, "guest's moment, μB": 0.0, "relaxation volume, Å³": 2.6, "atoms around the guest (x y z from it, Å)": "C 0.00 -0.01 2.21; C -2.22 -0.01 0.01; C 2.22 0.00 -0.01; C 0.01 -2.23 0.01; C -0.05 2.23 -0.19; C -0.52 2.20 -1.60; Ti -2.16 -2.19 0.02; Ti 2.17 -2.18 0.02; Ti 0.01 -2.17 2.18; Ti -0.01 2.14 2.22; Ti -2.16 -0.03 2.20; Ti 2.17 -0.01 2.19; Ti 2.20 2.16 0.04; Ti -2.24 2.16 0.09; Ti -2.28 -0.03 -2.12; Ti 2.30 -0.03 -2.14; Ti 0.01 -2.32 -2.13; C 0.54 2.15 -2.67"}, "the highest saddle, in r²SCAN": {"on a hop in which": "an atom of Ti moves 3.1 Å", "guest's nearest atoms' distances, Å": {"C": [2.21, 2.23, 2.23, 2.25, 2.26, 2.29]}, "guest's Bader charge, e": 1.7, "guest's Bader volume, Å³": 8.5, "guest's moment, μB": 0.0, "relaxation volume, Å³": 10.2, "atoms around the guest (x y z from it, Å)": "C -0.01 2.21 -0.04; C 0.00 -2.23 -0.05; C -0.03 0.07 2.23; C -2.25 -0.02 -0.06; C -0.03 -0.02 -2.26; C 2.29 0.03 0.03; Ti 0.01 -2.18 2.12; Ti -0.28 2.19 2.11; Ti -2.24 -0.04 2.11; Ti 2.15 2.21 -0.16; Ti -0.05 2.14 -2.23; Ti 2.14 -0.02 -2.24; Ti -2.20 -2.19 -0.06; Ti -2.25 2.14 -0.09; Ti 2.13 -2.27 -0.06; Ti -0.03 -2.19 -2.23; Ti -2.21 -0.02 -2.22; C 2.96 0.50 1.18"}, "path": {"about": "Energies here are r²SCAN's with the quicker settings, over form A, which is the lowest with the final ones. These hops can be repeated without end, and each round advances the guest by 1.53 Å along [1 0 1] on average.", "forms": {"A": {"energy, eV": 0.0, "form": "The guest is on a site of Ti, 0.03 Å from its centre. Empty or shared sites: C (2.1 Å from the guest), Ti (3.0 Å from the guest), C (4.8 Å from the guest). An atom of C (2.8 Å from the guest) lies off the sites, 1.48 Å from an atom of C. An atom of C (3.5 Å from the guest) lies off the sites, 1.49 Å from an atom of C."}, "B": {"energy, eV": 1.54, "form": "The guest is on a site of Ti, 0.03 Å from its centre. Empty or shared sites: Ti (3.1 Å from the guest), C (4.9 Å from the guest). An atom of C (2.4 Å from the guest) lies off the sites, 1.49 Å from an atom of C."}, "C": {"energy, eV": 1.61, "form": "The guest is on a site of Ti, 0.06 Å from its centre. Empty or shared sites: Ti (3.0 Å from the guest), C (4.8 Å from the guest). An atom of C (3.2 Å from the guest) lies off the sites, 1.48 Å from an atom of C."}, "D": {"energy, eV": 3.6, "form": "The guest is on a site of Ti, 0.05 Å from its centre. Empty or shared sites: Ti (3.0 Å from the guest), C (4.8 Å from the guest), C (4.8 Å from the guest). An atom of C (3.2 Å from the guest) lies off the sites, 1.48 Å from an atom of C. An atom of C (5.8 Å from the guest) lies off the sites, 1.54 Å from an atom of C."}, "E": {"energy, eV": 4.03, "form": "The guest is on a site of Ti, 0.04 Å from its centre. Empty or shared sites: Ti (3.0 Å from the guest), C (4.8 Å from the guest), C (4.8 Å from the guest). An atom of C (3.7 Å from the guest) lies off the sites, 1.34 Å from an atom of C. An atom of C (5.8 Å from the guest) lies off the sites, 1.53 Å from an atom of C."}, "F": {"energy, eV": 2.08, "form": "The guest is on a site of Ti, 0.05 Å from its centre. Empty or shared sites: Ti (3.0 Å from the guest), C (4.8 Å from the guest). An atom of C (3.8 Å from the guest) lies off the sites, 1.34 Å from an atom of C."}, "G": {"energy, eV": 1.92, "form": "The guest is on a site of Ti, 0.06 Å from its centre. Empty or shared sites: Ti (3.0 Å from the guest), C (3.7 Å from the guest), C (4.8 Å from the guest). An atom of C (2.8 Å from the guest) lies off the sites, 1.33 Å from an atom of C. An atom of C (3.9 Å from the guest) lies off the sites, 1.37 Å from an atom of C."}, "H": {"energy, eV": 1.88, "form": "The guest is on a site of Ti, 0.06 Å from its centre. Empty or shared sites: Ti (3.0 Å from the guest), C (3.7 Å from the guest). An atom of C (3.2 Å from the guest) lies off the sites, 1.34 Å from an atom of C."}, "I": {"energy, eV": 3.68, "form": "The guest is on a site of Ti, 0.05 Å from its centre. Empty site: Ti (3.0 Å from the guest)."}, "J": {"energy, eV": 4.41, "form": "The guest is on a site of Ti, 0.04 Å from its centre. Empty or shared sites: C (3.7 Å from the guest), Ti (5.3 Å from the guest). An atom of C (3.4 Å from the guest) lies off the sites, 1.48 Å from an atom of C."}, "K": {"energy, eV": 3.61, "form": "The guest is on a site of Ti, 0.0 Å from its centre. Empty site: Ti (5.3 Å from the guest)."}, "L": {"energy, eV": 1.26, "form": "The guest is on a site of Ti, 0.06 Å from its centre. Empty or shared sites: C (2.1 Å from the guest), Ti (3.0 Å from the guest). An atom of C (3.1 Å from the guest) lies off the sites, 1.48 Å from an atom of C."}, "M": {"energy, eV": 3.76, "form": "The guest lies off the sites, 0.95 Å from the nearest. Empty or shared sites: Ti (1.0 Å from the guest), C (1.4 Å from the guest), Ti (2.2 Å from the guest), C (3.0 Å from the guest). An atom of C (2.2 Å from the guest) lies off the sites, 1.45 Å from an atom of C. An atom of C (2.5 Å from the guest) lies off the sites, 1.46 Å from an atom of C."}, "N": {"energy, eV": 3.72, "form": "The guest lies off the sites, 0.99 Å from the nearest. Empty or shared sites: Ti (1.0 Å from the guest), C (1.4 Å from the guest), Ti (2.2 Å from the guest), C (3.1 Å from the guest). An atom of C (2.2 Å from the guest) lies off the sites, 1.45 Å from an atom of C. An atom of C (2.5 Å from the guest) lies off the sites, 1.47 Å from an atom of C."}, "O": {"energy, eV": 3.87, "form": "The guest lies off the sites, 1.01 Å from the nearest. Empty or shared sites: Ti (1.0 Å from the guest), C (1.4 Å from the guest), Ti (2.1 Å from the guest), C (3.1 Å from the guest). An atom of C (2.2 Å from the guest) lies off the sites, 1.44 Å from an atom of C. An atom of C (3.0 Å from the guest) lies off the sites, 1.48 Å from an atom of C."}, "P": {"energy, eV": 4.25, "form": "The guest lies off the sites, 0.76 Å from the nearest. Empty or shared sites: Ti (0.8 Å from the guest), C (1.4 Å from the guest), Ti (2.6 Å from the guest), C (2.9 Å from the guest). An atom of C (2.1 Å from the guest) lies off the sites, 1.45 Å from an atom of C. An atom of C (3.5 Å from the guest) lies off the sites, 1.49 Å from an atom of C."}, "Q": {"energy, eV": 3.21, "form": "The guest is on a site of Ti, 0.59 Å from its centre. Empty or shared sites: C (1.6 Å from the guest), C (2.2 Å from the guest), Ti (2.7 Å from the guest). An atom of C (2.0 Å from the guest) lies off the sites, 1.46 Å from an atom of C. An atom of C (3.6 Å from the guest) lies off the sites, 1.48 Å from an atom of C."}, "R": {"energy, eV": 2.96, "form": "The guest is on a site of Ti, 0.21 Å from its centre. Empty or shared sites: C (2.0 Å from the guest), C (2.1 Å from the guest), Ti (2.9 Å from the guest), C (4.7 Å from the guest). An atom of C (2.2 Å from the guest) lies off the sites, 1.56 Å from an atom of C. An atom of C (2.7 Å from the guest) lies off the sites, 1.43 Å from an atom of C. An atom of C (3.3 Å from the guest) lies off the sites, 1.49 Å from an atom of C."}, "S": {"energy, eV": 3.03, "form": "The guest is on a site of Ti, 0.53 Å from its centre. Empty or shared sites: C (1.7 Å from the guest), C (2.2 Å from the guest), C (4.6 Å from the guest). An atom of C (3.1 Å from the guest) stands on a site of Ti. An atom of C (2.0 Å from the guest) lies off the sites, 1.47 Å from an atom of C. An atom of C (2.5 Å from the guest) lies off the sites, 1.42 Å from an atom of C."}, "T": {"energy, eV": 3.52, "form": "The guest is on a site of Ti, 0.6 Å from its centre. Empty or shared sites: C (1.6 Å from the guest), C (2.2 Å from the guest), Ti (2.7 Å from the guest). An atom of C (2.0 Å from the guest) lies off the sites, 1.45 Å from an atom of C. An atom of C (3.4 Å from the guest) lies off the sites, 1.33 Å from an atom of C."}, "U": {"energy, eV": 3.75, "form": "The guest lies off the sites, 1.48 Å from the nearest. Empty or shared sites: C (1.5 Å from the guest), Ti (1.5 Å from the guest), C (1.6 Å from the guest), Ti (1.6 Å from the guest). An atom of C (2.2 Å from the guest) lies off the sites, 1.4 Å from an atom of C. An atom of C (2.3 Å from the guest) lies off the sites, 1.36 Å from an atom of C."}}, "hops": [{"from": "A", "to": "B", "in which": "an atom of C moves 1.96 Å", "top, eV": 2.33}, {"from": "B", "to": "C", "in which": "an atom of C moves 1.21 Å", "top, eV": 2.1}, {"from": "C", "to": "D", "in which": "an atom of C moves 2.0 Å", "top, eV": 4.98}, {"from": "D", "to": "E", "in which": "an atom of C moves 0.64 Å", "top, eV": 4.1}, {"from": "E", "to": "F", "in which": "an atom of C moves 2.0 Å", "top, eV": 5.41}, {"from": "F", "to": "G", "in which": "an atom of C moves 1.79 Å", "top, eV": 2.95}, {"from": "G", "to": "H", "in which": "an atom of C moves 1.58 Å", "top, eV": 2.78}, {"from": "H", "to": "I", "in which": "an atom of C moves 2.38 Å", "top, eV": 5.68}, {"from": "I", "to": "H", "in which": "an atom of C moves 2.38 Å", "top, eV": 5.68}, {"from": "H", "to": "J", "in which": "an atom of Ti moves 3.1 Å", "top, eV": 6.16}, {"from": "J", "to": "K", "in which": "an atom of C moves 1.92 Å", "top, eV": 5.75}, {"from": "K", "to": "J", "in which": "an atom of C moves 1.92 Å", "top, eV": 5.75}, {"from": "J", "to": "H", "in which": "an atom of Ti moves 3.1 Å", "top, eV": 6.16}, {"from": "H", "to": "G", "in which": "an atom of C moves 1.58 Å", "top, eV": 2.78}, {"from": "G", "to": "F", "in which": "an atom of C moves 1.79 Å", "top, eV": 2.95}, {"from": "F", "to": "E", "in which": "an atom of C moves 2.0 Å", "top, eV": 5.41}, {"from": "E", "to": "D", "in which": "an atom of C moves 0.64 Å", "top, eV": 4.1}, {"from": "D", "to": "C", "in which": "an atom of C moves 2.0 Å", "top, eV": 4.98}, {"from": "C", "to": "B", "in which": "an atom of C moves 1.21 Å", "top, eV": 2.1}, {"from": "B", "to": "A", "in which": "an atom of C moves 1.96 Å", "top, eV": 2.33}, {"from": "A", "to": "L", "in which": "an atom of C moves 2.04 Å", "top, eV": 2.4}, {"from": "L", "to": "M", "in which": "an atom of C moves 1.91 Å", "top, eV": 4.89}, {"from": "M", "to": "N", "in which": "an atom of C moves 1.07 Å", "top, eV": 4.44}, {"from": "N", "to": "O", "in which": "an atom of C moves 1.3 Å", "top, eV": 4.48}, {"from": "O", "to": "P", "in which": "an atom of C moves 1.75 Å", "top, eV": 5.16}, {"from": "P", "to": "Q", "in which": "an atom of C moves 1.71 Å and an atom of C moves 1.65 Å", "top, eV": 4.81}, {"from": "Q", "to": "R", "in which": "an atom of C moves 2.18 Å", "top, eV": 4.31}, {"from": "R", "to": "S", "in which": "an atom of C moves 0.45 Å", "top, eV": 3.19}, {"from": "S", "to": "T", "in which": "an atom of C moves 2.29 Å and an atom of C moves 1.13 Å", "top, eV": 4.54}, {"from": "T", "to": "U", "in which": "the guest moves 1.11 Å", "top, eV": 3.82}, {"from": "U", "to": "T", "in which": "the guest moves 1.11 Å", "top, eV": 3.82}, {"from": "T", "to": "S", "in which": "an atom of C moves 2.29 Å and an atom of C moves 1.13 Å", "top, eV": 4.54}, {"from": "S", "to": "R", "in which": "an atom of C moves 0.45 Å", "top, eV": 3.19}, {"from": "R", "to": "Q", "in which": "an atom of C moves 2.18 Å", "top, eV": 4.31}, {"from": "Q", "to": "P", "in which": "an atom of C moves 1.71 Å and an atom of C moves 1.65 Å", "top, eV": 4.81}, {"from": "P", "to": "O", "in which": "an atom of C moves 1.75 Å", "top, eV": 5.16}, {"from": "O", "to": "N", "in which": "an atom of C moves 1.3 Å", "top, eV": 4.48}, {"from": "N", "to": "M", "in which": "an atom of C moves 1.07 Å", "top, eV": 4.44}, {"from": "M", "to": "L", "in which": "an atom of C moves 1.91 Å", "top, eV": 4.89}, {"from": "L", "to": "A", "in which": "an atom of C moves 2.04 Å", "top, eV": 2.4}]}, "notes_on_the_results": {"doubts": ["A host atom's hop limits the path, and atoms can take wrong sites well under its top. Cycles with two host atoms on wrong sites weren't tried, so the barrier is an upper bound."]}, "run_times": ["r²SCAN relaxation of the perfect supercell, in our DFT code (128 atoms): 61 s on 16 vCPUs (AMD EPYC).", "r²SCAN single points at the full cutoff, on the fine mesh with a search for lower electronic states, and on the coarse mesh, in our DFT code, 2 runs (127 to 128 atoms): 325 to 355 s each on 32 vCPUs (AMD EPYC).", "single points in PBEsol, RPBE, optB86b-vdW, in our DFT code, 2 runs (127 to 128 atoms): 92 to 114 s each on 8 vCPUs (AMD EPYC).", "relaxations of a reference crystal or molecule in each functional, in our DFT code, 8 runs (2 to 8 atoms): 4 to 12 s each on 8 vCPUs (AMD EPYC).", "a search for forms and paths with the learned potential PET-OMat-S 1.0, which only proposes structures (127 atoms): 4,503 s on 8 vCPUs (Intel Xeon).", "a stretch of the search for the lowest path, which is many r²SCAN relaxations and elastic bands, in our DFT code, 2 runs (127 atoms): 670 to 1,524 s each on one H100.", "a search for forms and paths with the learned potential PET-MAD-S 1.6, which only proposes structures (127 atoms): 15,527 s on 8 vCPUs (Intel Xeon).", "r²SCAN single points at the full cutoff, on the fine mesh with a search for lower electronic states, and on the coarse mesh, in our DFT code, 6 runs (127 to 128 atoms): 27 to 34 s each on one H100.", "single points in PBEsol, RPBE, optB86b-vdW, in our DFT code, 2 runs (127 to 128 atoms): 11 to 26 s each on one H100.", "a search for single sites' forms with the learned potential PET-OMat-S 1.0, which only proposes structures, 2 runs (127 to 128 atoms): 88 to 456 s each on 4 vCPUs (AMD EPYC).", "r²SCAN relaxations of one site, in our DFT code, 2 runs (127 to 128 atoms): 97 to 619 s each on 8 vCPUs (AMD EPYC, Intel Xeon 6975P-C)."]}